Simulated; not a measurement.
{"formula": "LaRuAl11", "space_group": "C2/m", "property": "Mössbauer parameters", "of": {"nucleus": "99Ru"}, "method": {"name": "r²SCAN", "program": "dft", "known_error": "In our tests its isomer shifts missed 11 measured ones by 0.06 mm/s on average, of a range of 1.9."}, "notes": ["The parameters are for atoms at rest. Velocities are for the γ ray of 89.4 keV. The coupling is eQVzz, for the excited level's tabulated quadrupole moment Q of +231 mb (Stone, IAEA, INDC(NDS)-0833, 2021).", "The isomer shift is against Ru metal, from the density at the nucleus by a straight line that is fitted to the measured shifts of 11 sites. Four of those are complex ions, which we calculated in salts of our own choice. We haven't compared this nucleus's calculated couplings with measured ones."], "caution": "Some of these results are doubtful; see the notes after them.", "structure": {"cell": {"a": 5.203, "b": 12.686, "c": 7.179, "beta": 110.42}, "sites": [["La", "2a", 0, 0, 0], ["Ru", "2d", 0, 0.5, 0.5], ["Al", "2c", 0, 0, 0.5], ["Al", "4e", 0.25, 0.25, 0], ["Al", "8j", 0.1111, 0.3895, 0.2323], ["Al", "8j", 0.1885, 0.174, 0.3609]], "relaxed_in": "r²SCAN", "starting_structure": "a calculated one from the Alexandria database"}, "values": {"sites": {"Ru": {"isomer_shift_mm_per_s": -0.4, "quadrupole_coupling_mm_per_s": -0.07, "Vzz_1e21_V_per_m2": -0.89, "asymmetry": 0.69, "Vzz_axis": "along b"}}}, "ground_state": {"method": "r²SCAN", "program": "dft", "energy_above_hull_meV_per_atom": 34, "magnetic_order": "none"}, "notes_on_the_results": {"notes": ["At Ru, a coarser mesh of k-points changes the quadrupole coupling by 0.01 mm/s.", "By Löwdin's projections, Ru's d orbitals hold 7.70 electrons, and dxy + dx²−y² − (dxz + dyz)/2 − dz² is 0.00, with z along the axis of Vzz. These counts move charge from anions to cations, so they compare only between sites with like neighbours, and to about 0.03 electron. A positive imbalance makes Vzz more positive, but uneven p orbitals, which aren't counted, often outweigh it."]}, "run_times": {"this_property": ["r²SCAN single point with electric field gradients, 2 runs (13 atoms): 8 s (384 k-points) and 16 s (900 k-points) on 16 vCPUs (AMD EPYC).", "r²SCAN single point (13 atoms, 384 k-points): 12 s on 16 vCPUs (AMD EPYC).", "Together these used 9.6 vCPU-minutes."]}}